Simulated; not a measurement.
{"formula": "AgCd2GaS4", "space_group": "I-42m", "property": "point defect", "of": {"defect": "S vacancy"}, "method": {"name": "DD-RSH-CAM supercell at one k-point, with the atoms held where r²SCAN left them after a search in PBEsol, and corrected for its size", "program": "VASP 6.6.1, with our DFT code for the band gap and the permittivities, and pydefect 0.10.1 for the correction", "known_error": "Seven anion vacancies' levels were 0.2 eV from measured ones on average."}, "notes": ["Charges from +2 to −2 were calculated, in a supercell of 48 atoms whose images lie 10.7 Å apart. There, at one mean-value k-point, away from Γ, VASP relaxed 14 defect structures with PBEsol, and then, with r²SCAN, the best at each charge that the defect held. A relaxation stops, often at its first step in the second functional, once it is predicted to gain under 4 meV more in the first or 8 meV in the second, and that gain is counted. One that runs out of steps may have up to 50 meV left. The size correction (after Kumagai and Oba) uses a static permittivity of 9.0 to 9.2 by axis.", "Only the nearest neighbours are listed, so longer bonds may be left out.", "The remaining notes are on the crystal's structure and ground state.", "r²SCAN puts Cu's and Ag's filled d levels too high, so such a compound's gap is typically 0.6 to 1.1 eV too narrow, and can close."], "caution": "Some of these results are doubtful; see the notes after them.", "structure": {"cell": {"a": 5.829, "c": 11.036}, "sites": [["Ag", "2a", 0, 0, 0], ["Cd", "4d", 0, 0.5, 0.25], ["Ga", "2b", 0, 0, 0.5], ["S", "8i", 0.2292, 0.2292, 0.3834]], "relaxed_in": "r²SCAN", "starting_structure": "a calculated one from the Alexandria database"}, "values": {"host_band_gap_eV": 2.69, "stable_charges": [2, 0], "transition_levels": [{"charges": "+2/0", "above_valence_band_eV": 1.53, "below_conduction_band_eV": 1.16}]}, "ground_state": {"method": "r²SCAN", "program": "our DFT code", "energy_above_hull_meV_per_atom": 1, "magnetic_order": "none"}, "notes_on_the_results": {"notes": ["VASP then ran DD-RSH-CAM on six of the defect's structures and on the perfect cell, with the atoms held. Those are the states that were stable in r²SCAN or might become so, and the hybrid hasn't tested any other charge. The valence-band top is the perfect cell's highest level, moved by r²SCAN's step from its k-point to the true top, and the gap of 2.7 eV is DD-RSH-CAM's by our DFT code. DD-RSH-CAM's share of exact exchange falls from 100% at short range to 17% at long range, which is the inverse of the crystal's electronic permittivity, and is half way between at 0.4 Å.", "As the Fermi level rises through the gap, the defect's charge goes from +2 to 0. (+2/0) lies 1.53 eV above the valence-band top and 1.16 eV below the conduction-band bottom. It takes more than one electron at once (negative U), and there the charge +1 lies 0.45 eV higher. No negative state was found to be stable in the gap (though the crossing (0/−1) lies only 0.04 eV inside the conduction band).", "Counting from the valence-band top, the study from r²SCAN's energies, in HSE06's gap of 2.1 eV, has (+2/0) at 0.93 eV. That puts (+2/0) 1.17 eV below HSE06's conduction-band bottom.", "At a charge of +2, its nearest Ga (at first 2.29 Å away) moves about 0.65 Å outwards, its 2 nearest Cd (at first 2.54 Å away) move about 0.7 Å outwards, and its nearest Ag (at first 2.58 Å away) moves about 0.6 Å outwards. At a charge of 0, one Ag atom nearby moves 1.4 Å towards the site, and then has 1 Ga at 2.69 Å, 2 S at 2.84 to 2.87 Å and 2 Cd at 2.88 Å.", "Another form of this crystal is 2 meV per atom lower, so this one may be unstable to a distortion that this supercell can't hold."]}, "run_times": {"this_property": ["Our DFT code, r²SCAN DFPT permittivity and Born charges with their ground state (8 atoms, 147 k-points, further k-points of its own for the field's response): 33 s on 16 vCPUs (AMD EPYC).", "Our DFT code, RPA@r²SCAN dielectric matrix at one q-point with its ground state (8 atoms, 4 k-points, 782 empty bands, 150 eV screening cutoff): 13 s on 16 vCPUs (AMD EPYC).", "Our DFT code, DD-RSH-CAM single point (8 atoms, 75 k-points): 47 s on 16 vCPUs (AMD EPYC).", "Our DFT code, DD-RSH-CAM's screened stand-in single point with band energies (8 atoms, 75 k-points, bands at 2 k-points): 51 s on 16 vCPUs (AMD EPYC).", "Our DFT code, r²SCAN single point (8 atoms, 75 k-points): 6 s on 4 vCPUs (AMD EPYC).", "Our DFT code, HSE06 single point with band energies (8 atoms, 75 k-points, bands at 2 k-points): 48 s on 16 vCPUs (AMD EPYC).", "Our DFT code, r²SCAN single point with band energies (8 atoms, 5×5×5 k-mesh, bands at 4 k-points): 8 s on 4 vCPUs (AMD EPYC).", "Our DFT code, r²SCAN DFPT Γ-point phonons, permittivity and Born charges with their ground state (8 atoms, 147 k-points, further k-points of its own for the field's response): 43 s on 16 vCPUs (AMD EPYC).", "pydefect, finite-size charge corrections, 23 runs: 2 to 3 s each on 4 vCPUs, summing to 47 s.", "Its runs, timed or not, include those on the perfect crystal, and the semilocal search for the defect's structures."]}}